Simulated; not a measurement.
{"layers_of": "SiCl", "formula": "SiCl", "series": "Only the coverage changes.", "face": "NiSi(010)", "about": "Part of a network of reactions for the thermal atomic layer deposition of NiSi on itself. The slab was cut from the crystal at rev-vdW-DF2's lattice (a = 5.156, b = 3.364, c = 5.600 Å), and is 6.7 Å thick, with its lowest 40% of atoms held and Ni and Si outermost. In rev-vdW-DF2 its surface energy is 16% above that of the lowest face that was tried, (111), at chemical potentials midway between those of the film's equilibria with its two neighbouring solids. In rev-vdW-DF2's tests of this slab with Cl, CO and an adatom, a finer k-mesh than the energies' moved an energy of adsorption by up to 0.01 eV (0.9%), a wider cell (where the site was the same) by 0.05 eV (3.9%), and more held layers by 0.03 eV (2.3%), where the percentages are of those energies' mean size. Large adsorbates in the wide cell also shift the top atoms sideways, by up to 0.5 Å, which those tests don't cover. ", "method": "Plane-wave PAW DFT in our DFT code. rev-vdW-DF2 made the structures and vibrations, from starts that learned potentials proposed, and r²SCAN+rVV10, optB88-vdW and RPBE are single points on those structures. optB88-vdW is close kin to rev-vdW-DF2, so their agreement shows little. RPBE has no dispersion, so it binds large fragments too weakly, to the slab and to each other. A star marks what is adsorbed. Energies are electronic, with no zero-point energy unless they say so. PET-MAD ran with D3 dispersion. The slab is Ni40Si40, with its lowest 32 atoms held, in a cell of 1.16 nm² by 25 Å, with a dipole correction. Its k-mesh is 2×2 shifted for structures and 3×3 shifted for energies, which are extrapolated from a Gaussian smearing of 0.2 eV. Each energy had a search for lower electronic states. rev-vdW-DF2's also tested for a magnet, and the other methods have spin only where it found one. Each layer is the lowest that was found with every copy whole and touching the slab, and with no atom of the slab over about 1.8 Å from its site. It has to repeat with the cell, so an order that doesn't fit is missed. Copies may not come within bonding distance, of about 1.25 single bonds, except by metal, Si or B atoms, or as bare P. Nothing here tests a layer against breaking up, or against a compound of the film.", "known_errors": ["Against 9 binding energies of H, O and small molecules on Ru, Rh and Ir, derived from measurements, the mean absolute error was 0.33 eV (29% of the mean size) in rev-vdW-DF2, 0.49 (43%) in r²SCAN+rVV10, 0.33 (29%) in optB88-vdW and 0.29 (25%) in RPBE. In rev-vdW-DF2, all of them were too strong. RPBE's error is mostly that of NH₃ and two alkanes, which it binds too weakly or not at all. In rev-vdW-DF2, 7 differences between them of over 0.2 eV (0.61 on average) were 25% off, and 100% had the right sign. So rev-vdW-DF2 missed our pass mark (0.2 eV and 25%, with differences under 50% off and 85% right in sign). Trends between faces are barely tested. No measured case had a halogen, a precursor or a large ligand, or was on Mo or a compound.", "Against the 7 densest layers seen in vacuum on Ru and Rh, the mean absolute error was 0.10 of a layer (17% of the mean size) in rev-vdW-DF2, 0.14 (23%) in r²SCAN+rVV10, 0.10 (17%) in optB88-vdW and 0.08 (14%) in RPBE. Ours end where one more molecule binds by under 30 kT, partly at assumed temperatures, and Cl's and Br's were 56% and 31% too dense in rev-vdW-DF2, though slow sticking may limit the measured ones. Against 2 measured falls of binding with coverage on Ru, the mean absolute error was 0.18 eV (41% of the mean size) in rev-vdW-DF2, 0.15 (34%) in r²SCAN+rVV10, 0.18 (40%) in optB88-vdW and 0.07 (16%) in RPBE. So rev-vdW-DF2 met our pass mark (20% in the layers, and 0.2 eV and 50% in the falls). No measured case was of a large ligand, or on Mo or a compound.", "For 42 random fragments and faces, a search twice as long from another seed differed by 0.010 eV a copy on average over 216 counts (4% of their mean change with coverage), and 0.24 at worst, where no atom of the slab had moved by over 0.8 Å. Where one had, it was 0.037 eV a copy on average over 69 counts (11% of their mean change with coverage), and 0.23 at worst.", "In 54 random cases with no spin in the narrower cells, VASP's r²SCAN+rVV10 gave the changes in a copy's mean energy with coverage within 0.011 eV of this program's on average (2.4% of their mean size), and 0.05 eV at worst."], "search": "At each count the learned potential PET-MAD began 64 to 96 relaxations, of ordered and random arrangements and of changes to the lowest. Another learned potential also ranked the lowest, with short anneals. DFT relaxed up to 4 of each count, and a lower one may exist.", "reaction": "SiH4(g) + HCl(g) → SiCl* + 2.5 H2(g)", "how_to_read": "A further copy's energy is the mean for those added since the row before. Structures have z from the clean slab's highest atom. Only the last listed copy vibrates, with everything else still, and it needn't be a typical one.", "clean_face_in_rev-vdW-DF2": {"sides_Å": [[11.2, 0.0], [-5.6, 10.31]], "repeats_of_its_smallest_cell": 4, "work_function_eV": 5.01, "highest_atoms_Å": "Si 0.46 4.22 -1.63; Si 6.07 4.22 -1.63; Si 0.46 9.38 -1.63; Si 6.07 9.37 -1.63; Si 2.33 1.64 -1.63; Si 7.93 1.64 -1.63; Si 2.33 6.80 -1.62; Si -3.27 6.80 -1.63; Ni 4.52 2.54 -1.64; Ni -1.08 2.54 -1.64; Ni 4.52 7.70 -1.64; Ni -1.08 7.70 -1.64; Ni 3.88 5.13 -1.64; Ni -1.72 5.12 -1.64; Ni 3.88 10.28 -1.64; Ni -1.72 10.28 -1.65; Si 5.20 0.91 -0.01; Si -0.39 0.91 -0.01; Si 5.21 6.07 -0.01; Si -0.39 6.07 -0.01; Si 3.19 3.49 0.00; Si 8.79 3.49 0.00; Si 3.19 8.65 0.00; Si -2.41 8.65 0.00; Ni 1.06 2.65 -0.09; Ni 6.66 2.65 -0.09; Ni 1.06 7.81 -0.09; Ni 6.66 7.81 -0.09; Ni 1.74 0.07 -0.09; Ni 7.34 0.07 -0.09; Ni 1.74 5.23 -0.09; Ni 7.34 5.23 -0.09"}, "layers": [{"copies": 1, "per_nm²": 0.9, "each_further_copy_eV": {"rev-vdW-DF2": -1.85, "r²SCAN+rVV10": -1.92, "optB88-vdW": -1.78, "RPBE": -1.42, "range": "0.50 eV, 29% of their mean size (0.14 eV without RPBE)", "signs": "agree"}, "in_rev-vdW-DF2": {"copies_by_their_bonds": {"Si to 2 Ni and 2 Si": 1}, "bonds_to_the_slab_Å": {"Si–Ni": "2.28 to 2.55", "Si–Si": "2.40 to 2.48"}, "mean_bader_charge_e": 0.1, "work_function_eV": 5.17, "largest_move_of_a_slab_atom_Å": 0.2, "the_last_copy's_wavenumbers_cm-1": "58 64 166 202 276 520", "structure_Å": "Si 5.29 -1.18 1.25; Cl 5.41 -1.18 3.32"}}, {"copies": 4, "per_nm²": 3.5, "each_further_copy_eV": {"rev-vdW-DF2": -1.93, "r²SCAN+rVV10": -1.99, "optB88-vdW": -1.85, "RPBE": -1.42, "range": "0.57 eV, 32% of their mean size (0.14 eV without RPBE)", "signs": "agree"}, "mean_of_all_copies_eV": {"rev-vdW-DF2": -1.91, "r²SCAN+rVV10": -1.97, "optB88-vdW": -1.83, "RPBE": -1.42}, "in_rev-vdW-DF2": {"copies_by_their_bonds": {"Si to 2 Ni and 2 Si": 4}, "bonds_to_the_slab_Å": {"Si–Ni": "2.26 to 2.45", "Si–Si": "2.38 to 2.58"}, "to_the_nearest_other_copy_Å": "3.68", "mean_bader_charge_e": 0.13, "work_function_eV": 5.44, "largest_move_of_a_slab_atom_Å": 0.45, "the_last_copy's_wavenumbers_cm-1": "60 66 168 208 276 528", "structure_Å": "Si 3.15 1.32 1.26; Cl 3.14 1.22 3.33; Si 8.75 1.32 1.26; Cl 8.74 1.22 3.33; Si 5.65 4.02 1.37; Cl 5.70 4.35 3.41; Si 0.05 4.02 1.37; Cl 0.10 4.35 3.41"}}, {"copies": 6, "per_nm²": 5.2, "each_further_copy_eV": {"rev-vdW-DF2": -1.95, "r²SCAN+rVV10": -1.94, "optB88-vdW": -1.89, "RPBE": -1.36, "range": "0.59 eV, 33% of their mean size (0.06 eV without RPBE)", "signs": "agree"}, "mean_of_all_copies_eV": {"rev-vdW-DF2": -1.92, "r²SCAN+rVV10": -1.96, "optB88-vdW": -1.85, "RPBE": -1.4}, "in_rev-vdW-DF2": {"copies_by_their_bonds": {"Si to 2 Ni and 2 Si": 6}, "bonds_to_the_slab_Å": {"Si–Ni": "2.25 to 2.55", "Si–Si": "2.38 to 2.68"}, "to_the_nearest_other_copy_Å": "3.66 to 3.84", "mean_bader_charge_e": 0.14, "work_function_eV": 5.55, "largest_move_of_a_slab_atom_Å": 0.54, "the_last_copy's_wavenumbers_cm-1": "71 75 172 217 300 529", "structure_Å": "Si 5.22 3.82 1.25; Cl 5.25 3.66 3.32; Si -0.38 3.82 1.25; Cl -0.35 3.66 3.32; Si -0.13 9.27 1.34; Cl 0.07 9.52 3.38; Si 5.47 9.27 1.34; Cl 5.67 9.52 3.38; Si 2.77 6.54 1.38; Cl 2.87 6.78 3.43; Si -2.83 6.54 1.38; Cl -2.73 6.78 3.43"}}, {"copies": 8, "per_nm²": 6.9, "each_further_copy_eV": {"rev-vdW-DF2": -2.25, "r²SCAN+rVV10": -2.22, "optB88-vdW": -2.16, "RPBE": -1.41, "range": "0.84 eV, 42% of their mean size (0.09 eV without RPBE)", "signs": "agree"}, "mean_of_all_copies_eV": {"rev-vdW-DF2": -2.01, "r²SCAN+rVV10": -2.03, "optB88-vdW": -1.93, "RPBE": -1.4}, "in_rev-vdW-DF2": {"copies_by_their_bonds": {"Si to 2 Ni and 2 Si": 8}, "bonds_to_the_slab_Å": {"Si–Ni": "2.27 to 2.43", "Si–Si": "2.44 to 2.58"}, "to_the_nearest_other_copy_Å": "3.66", "mean_bader_charge_e": 0.16, "work_function_eV": 5.65, "largest_move_of_a_slab_atom_Å": 0.34, "the_last_copy's_wavenumbers_cm-1": "75 86 167 217 296 528", "structure_Å": "Si 5.50 3.99 1.31; Cl 5.58 4.13 3.37; Si 8.49 1.41 1.31; Cl 8.41 1.55 3.37; Si 2.89 1.41 1.31; Cl 2.81 1.55 3.37; Si -0.10 3.98 1.31; Cl -0.02 4.12 3.37; Si -0.10 9.14 1.31; Cl -0.02 9.28 3.37; Si 5.50 9.14 1.31; Cl 5.58 9.28 3.37; Si -2.71 6.57 1.31; Cl -2.79 6.71 3.37; Si 2.89 6.56 1.31; Cl 2.81 6.71 3.37"}}, {"copies": 9, "per_nm²": 7.8, "each_further_copy_eV": {"rev-vdW-DF2": -0.1, "r²SCAN+rVV10": -0.23, "optB88-vdW": -0.01, "RPBE": 0.91, "range": "1.14 eV, 365% of their mean size (0.22 eV without RPBE)", "signs": "differ, but only by RPBE's"}, "mean_of_all_copies_eV": {"rev-vdW-DF2": -1.79, "r²SCAN+rVV10": -1.83, "optB88-vdW": -1.72, "RPBE": -1.15}, "in_rev-vdW-DF2": {"copies_by_their_bonds": {"Si to 2 Ni and 2 Si": 6, "Si to 2 Ni and 1 Si": 2, "Si to 1 Ni and 2 Si": 1}, "bonds_to_the_slab_Å": {"Si–Ni": "2.22 to 2.60", "Si–Si": "2.36 to 2.83"}, "to_the_nearest_other_copy_Å": "2.42 to 3.69", "contacts_of_bonding_length_between_copies": {"Si–Si": 2}, "mean_bader_charge_e": 0.15, "work_function_eV": 5.5, "largest_move_of_a_slab_atom_Å": 0.38, "the_last_copy_is_bonded": "Si to 2 Ni and 2 Si", "the_last_copy's_wavenumbers_cm-1": "76 101 164 216 296 527", "structure_Å": "Si 4.61 2.44 1.69; Cl 4.85 2.04 3.72; Si 5.96 4.45 1.57; Cl 6.17 4.99 3.55; Si 8.51 1.37 1.36; Cl 8.51 1.52 3.43; Si 2.20 1.48 1.64; Cl 1.59 1.56 3.61; Si -0.15 4.06 1.32; Cl -0.18 4.39 3.36; Si 0.01 9.07 1.35; Cl 0.22 9.14 3.40; Si 5.50 9.05 1.32; Cl 5.43 8.97 3.39; Si -2.65 6.69 1.29; Cl -2.57 7.07 3.32; Si 2.88 6.52 1.30; Cl 2.81 6.51 3.37"}}, {"copies": 10, "per_nm²": 8.7, "each_further_copy_eV": {"rev-vdW-DF2": 0.11, "r²SCAN+rVV10": 0.06, "optB88-vdW": 0.2, "RPBE": 1.18, "range": "1.12 eV, 289% of their mean size (0.14 eV without RPBE)", "signs": "agree"}, "mean_of_all_copies_eV": {"rev-vdW-DF2": -1.6, "r²SCAN+rVV10": -1.64, "optB88-vdW": -1.52, "RPBE": -0.91}, "in_rev-vdW-DF2": {"copies_by_their_bonds": {"Si to 2 Ni and 2 Si": 5, "Si to 2 Ni and 1 Si": 3, "Si to 1 Ni and 2 Si": 2}, "bonds_to_the_slab_Å": {"Si–Ni": "2.18 to 2.60", "Si–Si": "2.32 to 2.89"}, "to_the_nearest_other_copy_Å": "2.32 to 3.43", "contacts_of_bonding_length_between_copies": {"Si–Si": 3}, "mean_bader_charge_e": 0.15, "work_function_eV": 5.36, "largest_move_of_a_slab_atom_Å": 0.35, "the_last_copy_is_bonded": "Si to 1 Ni and 2 Si", "the_last_copy's_wavenumbers_cm-1": "69 141 177 289 329 493", "structure_Å": "Si 0.54 4.59 1.69; Cl 0.81 4.93 3.70; Si 7.35 1.54 1.83; Cl 6.45 1.41 3.67; Si 3.01 6.54 1.28; Cl 3.29 6.78 3.30; Si -2.70 6.45 1.30; Cl -2.64 6.27 3.36; Si 3.65 10.18 1.73; Cl 3.49 9.83 3.78; Si -5.13 9.15 1.66; Cl -4.47 9.21 3.62; Si 2.93 1.42 1.40; Cl 2.89 1.79 3.44; Si 5.50 4.15 1.32; Cl 5.62 4.50 3.35; Si -0.12 8.94 1.34; Cl -0.12 8.64 3.38; Si 10.24 2.82 1.61; Cl 9.71 2.68 3.63"}}, {"copies": 12, "per_nm²": 10.4, "mean_of_all_copies_eV": {"rev-vdW-DF2": -1.33, "r²SCAN+rVV10": -1.34, "optB88-vdW": -1.25, "RPBE": -0.59}, "in_rev-vdW-DF2": {"copies_by_their_bonds": {"Si to 2 Ni and 2 Si": 5, "Si to 1 Si": 2, "Si to 2 Ni": 1, "Si to 1 Ni and 1 Si": 1, "Si to 2 Ni and 3 Si": 1, "Si to 2 Ni and 1 Si": 1, "Si to 1 Ni and 2 Si": 1}, "bonds_to_the_slab_Å": {"Si–Ni": "2.22 to 2.47", "Si–Si": "2.38 to 2.93"}, "to_the_nearest_other_copy_Å": "2.33 to 3.23", "contacts_of_bonding_length_between_copies": {"Si–Si": 9}, "mean_bader_charge_e": 0.13, "work_function_eV": 5.58, "largest_move_of_a_slab_atom_Å": 0.84, "the_last_copy_is_bonded": "Si to 1 Ni and 2 Si", "the_last_copy's_wavenumbers_cm-1": "134 155 177 230 301 481", "structure_Å": "Si -4.48 9.63 1.92; Cl -3.24 9.33 3.54; Si 2.78 10.13 2.46; Cl 2.35 9.46 4.37; Si -2.73 6.39 1.32; Cl -2.91 6.12 3.35; Si 2.69 6.46 1.37; Cl 2.37 6.18 3.38; Si 5.49 4.08 1.29; Cl 5.40 4.48 3.30; Si -0.70 0.76 2.64; Cl -0.20 0.82 4.71; Si -0.29 8.72 1.42; Cl -0.35 8.17 3.40; Si 8.92 2.55 2.81; Cl 8.43 3.09 4.76; Si 2.82 1.64 1.29; Cl 2.53 2.30 3.24; Si 6.80 1.65 2.12; Cl 5.52 1.29 3.71; Si -0.06 4.04 1.19; Cl -0.07 4.29 3.28; Si 4.85 7.90 1.62; Cl 5.08 7.67 3.68"}}], "denser_layers": "With 13 copies PET-MAD's relaxations left no such layer: a copy broke up (27 starts); a copy rose out of contact with the slab (5 starts). DFT didn't try that count. So the last row is where the search ended, and a real layer may saturate before or after it.", "unevenness": "In rev-vdW-DF2 these counts lie above patches of a thinner and a denser layer: 4 (0.38 eV a cell), 6 (0.48 eV a cell). Either the copies gather into islands, or the denser layer rebuilds the face, or the cell or the search missed a lower arrangement.", "whether_the_methods_agree_on_further_copies": {"margin_eV": 0.05, "on_each_member's_sign": {"agree": 5, "disagree": 1}, "on_each_pair's_order": {"agree": 9, "disagree": 1, "too_close_to_tell": 5}}, "doubts": ["Some of these results are doubtful; see the notes after them."], "notes_on_the_results": {"doubts": ["With 12 in the cell, atoms of the slab move by up to 0.8 Å, which the listed structures don't show. So those energies include a lifting of atoms or a rebuilding of the face, which wasn't searched for itself. They can lie several eV a cell above the lowest, so no further copy's energy is listed between such a row and the next."]}, "run_times": ["a search for a fragment's layers with the learned potential PET-MAD (112 atoms): 3,106 s on 16 vCPUs (Intel Xeon).", "anneals by molecular dynamics, and relaxations with a learned potential, and not DFT, 7 runs (82 to 104 atoms): 95 to 205 s each on one shared H100.", "relaxations with a learned potential, and not DFT, 7 runs (82 to 104 atoms): 1 to 2 s each on one shared H100.", "rev-vdW-DF2 relaxation of a slab in our DFT code, 27 runs (80 to 104 atoms): 40 to 324 s each on 16 vCPUs (AMD EPYC, Intel Xeon).", "rev-vdW-DF2 single point on a slab in our DFT code, with a search for lower electronic states, 9 runs (80 to 104 atoms): 38 to 875 s each on 16 vCPUs (AMD EPYC, Intel Xeon).", "r²SCAN+rVV10 single point on a slab in our DFT code, with a search for lower electronic states, 8 runs (80 to 104 atoms): 146 to 477 s each on 16 vCPUs (AMD EPYC, Intel Xeon).", "optB88-vdW single point on a slab in our DFT code, with a search for lower electronic states, 8 runs (80 to 104 atoms): 35 to 271 s each on 16 vCPUs (AMD EPYC, Intel Xeon).", "RPBE single point on a slab in our DFT code, with a search for lower electronic states, 8 runs (80 to 104 atoms): 28 to 82 s each on 16 vCPUs (AMD EPYC, Intel Xeon).", "rev-vdW-DF2 force constants of an adsorbate by finite differences in our DFT code, 7 runs (82 to 104 atoms): 177 to 635 s each on 16 vCPUs (AMD EPYC, Intel Xeon)."]}